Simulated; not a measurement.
{"formula": "GdH2Br", "space_group": "R-3m", "property": "magnetic ground state among collinear orders", "method": {"name": "r²SCAN+rVV10", "program": "dft", "known_error": "On compounds whose moments are Gd's in our tests, it told rightly whether a magnet has a net moment or is an antiferromagnet in 74 of 88, and gave a net moment to 14 of the 68 antiferromagnets. Its competing phases and elements may have used any of our builds. Put on one zero, their energies agreed within 0.13 meV per atom in nine of ten, but about one magnetic run in fifty ended in another state."}, "notes": ["The moments are spins alone, and a site's is that within a sphere whose radius is about 0.4 of its atom's shortest bond.", "The gap in r²SCAN+rVV10 is typically 20 to 30% too narrow, by our tests."], "caution": "Some of these results are doubtful; see the notes after them.", "values": {"magnetic_order": "antiferromagnetic", "kind_of_order_is_decided_in_this_method": true, "net_moment_μB_per_formula_unit": 0.0, "site_moments_μB": {"Gd": [6.84, -6.84]}, "list_of_orders": [{"order": "the ground state's order (spins opposed in 2/3 of the Gd–Gd pairs at 3.79 Å, 2/3 at 3.91 Å, none at 5.45 Å and none at 7.07 Å)", "energy_meV_per_magnetic_atom": -3.8}, {"order": "spins opposed in 2/3 of the Gd–Gd pairs at 3.79 Å, 2/3 at 3.91 Å, none at 5.45 Å and all at 7.07 Å", "energy_meV_per_magnetic_atom": -3.8}, {"order": "spins opposed in 2/3 of the Gd–Gd pairs at 3.79 Å, 1/3 at 3.91 Å, all at 5.45 Å and all at 7.07 Å", "energy_meV_per_magnetic_atom": -3.5}, {"order": "spins opposed in 2/3 of the Gd–Gd pairs at 3.79 Å, 1/3 at 3.91 Å, all at 5.45 Å and none at 7.07 Å", "energy_meV_per_magnetic_atom": -3.5}, {"order": "parallel spins", "energy_meV_per_magnetic_atom": 0}]}, "structure": {"cell": {"a": 3.791, "c": 30.956}, "sites": [["Gd", "6c", 0, 0, 0.1143], ["H", "6c", 0, 0, 0.187], ["H", "6c", 0, 0, 0.4543], ["Br", "6c", 0, 0, 0.282]], "relaxed_in": "r²SCAN+rVV10", "starting_structure": "a calculated one, made by putting other elements into a structure from the Materials Project or the Crystallography Open Database and relaxing it with the learned potential PET-OMat"}, "ground_state": {"method": "r²SCAN+rVV10", "program": "dft", "energy_above_hull_meV_per_atom": 0}, "notes_on_the_results": {"notes": ["By their coarse meshes of k-points, the list's energies can be several meV off.", "Spins are opposed in 2/3 of the Gd–Gd pairs at 3.79 Å and in 2/3 at 3.91 Å. The spins form alternating (110) layers, 1.9 Å apart.", "This is the lowest state found from nine collinear starts. The list's distances and energies, per Gd, are from rougher runs with fewer k-points, on the structure relaxed from parallel spins. With the full k-points, and relaxed only where that promised a gain, this state lies 3.5 meV per Gd below parallel spins. Relaxing this order promised next to no gain, so its structure is the one to which the parallel start relaxed. The list leaves out further states, from −3.3 up."]}}